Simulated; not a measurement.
{"formula": "V4GaPN2", "space_group": "P-6m2", "property": "electric field gradients and quadrupole couplings", "method": {"name": "r²SCAN", "program": "dft", "known_error": "In our tests on 74 crystals, none a known magnet or with a U, 83 quadrupole couplings lay typically 10% from the measured ones, but small ones can be far off, and in four salts with nearly degenerate d orbitals Fe's Mössbauer splittings were mostly 1.6 to 3 times too large."}, "notes": ["The gradients are for atoms at rest. Vzz is the tensor's principal value of largest size. A coupling is the size of eQVzz/h, for the isotope's tabulated quadrupole moment Q (Stone, IAEA, INDC(NDS)-0833, 2021). A site's number counts its element's sites in the structure's order.", "The gradients are those of the magnetic state, whose order, uneven filling of the orbitals or slight distortion can give a site a gradient or an asymmetry that the structure's symmetry forbids. Where it makes a site's atoms differ, the largest is given. An NQR line leaves out the hyperfine field of that order, which would split it.", "The remaining notes are on the crystal's structure and ground state.", "r²SCAN can give a metal moments that are too large, or that the real one lacks, and can choose the wrong order."], "caution": "Some of these results are doubtful; see the notes after them.", "structure": {"cell": {"a": 2.974, "c": 11.824}, "sites": [["V", "2g", 0, 0, 0.3585], ["V", "2h", "1/3", "2/3", 0.1787], ["Ga", "1a", 0, 0, 0], ["P", "1d", "1/3", "2/3", 0.5], ["N", "2i", "2/3", "1/3", 0.2635]], "relaxed_in": "r²SCAN", "starting_structure": "a calculated one from the Open Quantum Materials Database"}, "values": {"sites": {"V1": {"Vzz_1e21_V_per_m2": 0.2, "asymmetry": 0.95, "isotope": "51V", "quadrupole_coupling_size_MHz": 0.246, "highest_NQR_line_MHz": 0.048}, "V2": {"Vzz_1e21_V_per_m2": -0.69, "asymmetry": 0.09, "isotope": "51V", "quadrupole_coupling_size_MHz": 0.87, "highest_NQR_line_MHz": 0.186}, "Ga": {"Vzz_1e21_V_per_m2": -13.9, "asymmetry": 0.04, "Vzz_axis": "along c", "isotope": "69Ga", "quadrupole_coupling_size_MHz": 57.6, "highest_NQR_line_MHz": 28.8}, "P": {"Vzz_1e21_V_per_m2": -3.98, "asymmetry": 0.06}, "N": {"Vzz_1e21_V_per_m2": 0.43, "asymmetry": 0.04, "isotope": "14N", "quadrupole_coupling_size_MHz": 0.214, "highest_NQR_line_MHz": 0.162}}}, "ground_state": {"method": "r²SCAN", "program": "dft", "energy_above_hull_meV_per_atom": 101, "magnetic_order": "antiferromagnetic"}, "notes_on_the_results": {"notes": ["By Löwdin's projections, Ga's p orbital along the axis of Vzz holds 1.06 electrons, and the two across it 0.66 each on average. These counts move charge from anions to cations, so they compare only between sites with like neighbours, and to about 0.03 electron. In our tests such counts followed large changes of a gradient, but not always those of about 10%.", "At V1, V2, P and N, a coarser mesh of k-points may change the gradient by up to a quarter, or by 0.04 × 10²¹ V/m² where it is small.", "Where the asymmetry is near 1, Vzz's sign and axis say little.", "The remaining notes are on the crystal's structure and ground state.", "In its magnetic order, a distortion shifts atoms by up to 0.01 Å, which is averaged out in the structure that is given."]}, "run_times": {"this_property": ["r²SCAN single point with electric field gradients, 2 runs (16 atoms, spin-polarised): 97 s (462 k-points) and 2.2 min (1,008 k-points) on 16 vCPUs (Intel Xeon).", "r²SCAN single point (16 atoms, 750 k-points, spin-polarised): 2.1 min on 16 vCPUs (Intel Xeon).", "Together these used 95 vCPU-minutes."]}}